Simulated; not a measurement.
{"formula": "ZrRhPd2", "space_group": "P4/mmm", "property": "Bader charges", "method": {"name": "r²SCAN, with Bader's analysis of the density", "program": "our DFT code", "known_error": "In our tests on over 100 crystals, our DFT code's and VASP's mean charges of an element differed by 0.01 e in the median, and by about 0.3 e at most, in perchlorates, where our DFT code's match a calculation with all the electrons."}, "notes": ["A Bader charge is not an oxidation state: in a salt it's usually smaller, and in an alloy it also counts how the atoms share the space.", "Our own script averages the atoms' charges, and gives any maximum of the density on a bond between two like atoms of a non-metal or metalloid to those atoms.", "Electrons between the atoms, as in an electride, count as an atom's unless the density has a maximum there."], "values": {"mean_charges_e": {"Zr": 1.78, "Rh": -0.63, "Pd": -0.57}, "mean_basin_volumes_Å3": {"Zr": 12.3, "Rh": 17.2, "Pd": 16.7}}, "structure": {"cell": {"a": 3.934, "c": 4.058}, "sites": [["Zr", "1a", 0, 0, 0], ["Rh", "1c", 0.5, 0.5, 0], ["Pd", "2e", 0, 0.5, 0.5]], "relaxed_in": "r²SCAN", "starting_structure": "a calculated one from the Alexandria database"}, "ground_state": {"method": "r²SCAN", "program": "our DFT code", "energy_above_hull_meV_per_atom": 28, "magnetic_order": "none"}, "run_times": {"this_property": ["Our DFT code, r²SCAN single point with Bader charges (4 atoms, 3,168 k-points): 19 s on 4 vCPUs (AMD EPYC)."]}}